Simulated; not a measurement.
{"formula": "Hg3Tl4S2", "space_group": "C2/m", "property": "Bader charges", "method": {"name": "r²SCAN+rVV10, with Bader's analysis of the density", "program": "our DFT code", "known_error": "In our tests on over 100 crystals, our DFT code's and VASP's mean charges of an element differed by 0.01 e in the median, and by about 0.3 e at most, in perchlorates, where our DFT code's match a calculation with all the electrons."}, "notes": ["A Bader charge is not an oxidation state: in a salt it's usually smaller, and in an alloy it also counts how the atoms share the space.", "Our own script averages the atoms' charges, and gives any maximum of the density on a bond between two like atoms of a non-metal or metalloid to those atoms.", "Electrons between the atoms, as in an electride, count as an atom's unless the density has a maximum there.", "The values leave out spin–orbit coupling."], "values": {"mean_charges_e": {"Hg": -0.05, "Tl": 0.49, "S": -0.91}, "mean_basin_volumes_Å3": {"Hg": 30.3, "Tl": 27.9, "S": 26.6}}, "structure": {"cell": {"a": 13.319, "b": 4.075, "c": 9.539, "beta": 99.13}, "sites": [["Hg", "2a", 0, 0, 0], ["Hg", "4i", 0.3362, 0, 0.517], ["Tl", "4i", 0.0319, 0, 0.6895], ["Tl", "4i", 0.3211, 0, 0.8602], ["S", "4i", 0.3327, 0, 0.1791]], "relaxed_in": "r²SCAN+rVV10", "starting_structure": "a calculated one from the Alexandria database"}, "ground_state": {"method": "r²SCAN+rVV10", "program": "our DFT code", "energy_above_hull_meV_per_atom": 74, "magnetic_order": "none"}, "notes_on_the_results": {"notes": ["The remaining notes are on the crystal's structure and ground state.", "Spin–orbit coupling takes the ground state's density of states at the Fermi level from 0.11 to 0.14 per eV per atom."]}, "run_times": {"this_property": ["Our DFT code, r²SCAN+rVV10 single point with Bader charges (9 atoms, 384 k-points): 16 s on 16 vCPUs (Intel Xeon)."]}}